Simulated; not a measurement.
{"formula": "CsCrSnS4", "space_group": "Pm", "property": "electric field gradients and quadrupole couplings", "method": {"name": "r²SCAN+rVV10", "program": "dft", "known_error": "In our tests on 74 crystals, none a known magnet or with a U, 83 quadrupole couplings lay typically 10% from the measured ones, but small ones can be far off, and in four salts with nearly degenerate d orbitals Fe's Mössbauer splittings were mostly 1.6 to 3 times too large."}, "notes": ["The gradients are for atoms at rest. Vzz is the tensor's principal value of largest size. A coupling is the size of eQVzz/h, for the isotope's tabulated quadrupole moment Q (Stone, IAEA, INDC(NDS)-0833, 2021). A site's number counts its element's sites in the structure's order.", "Spin–orbit coupling is left out, which can move the gradients at and beside Sn. In our tests it moved some heavy elements' by next to nothing, and Bi's in Bi₂Se₃ by over half.", "The gradients are those of the magnetic state, whose order, uneven filling of the orbitals or slight distortion can give a site a gradient or an asymmetry that the structure's symmetry forbids. Where it makes a site's atoms differ, the largest is given. An NQR line leaves out the hyperfine field of that order, which would split it.", "The remaining notes are on the crystal's structure and ground state.", "Without a U, the gap in r²SCAN+rVV10 of a compound with moments on an open d shell can be several times too narrow.", "r²SCAN+rVV10 can choose the wrong magnetic order, or give one to a crystal that really has none."], "caution": "Some of these results are doubtful; see the notes after them.", "values": {"sites": {"Cs": {"Vzz_1e21_V_per_m2": -14.6, "asymmetry": 0.45, "isotope": "133Cs", "quadrupole_coupling_size_MHz": 1.21, "highest_NQR_line_MHz": 0.254}, "Cr": {"Vzz_1e21_V_per_m2": 0.54, "asymmetry": 0.38, "isotope": "53Cr", "quadrupole_coupling_size_MHz": 1.96, "highest_NQR_line_MHz": 1.0}, "Sn": {"Vzz_1e21_V_per_m2": -3.18, "asymmetry": 0.33}, "S1": {"Vzz_1e21_V_per_m2": -4.56, "asymmetry": 0.52, "Vzz_axis": "at 30° to its shortest bond (to Cr)", "isotope": "33S", "quadrupole_coupling_size_MHz": 7.65, "highest_NQR_line_MHz": 4.0}, "S2": {"Vzz_1e21_V_per_m2": -4.32, "asymmetry": 0.62, "Vzz_axis": "at 30° to its shortest bond (to Cr)", "isotope": "33S", "quadrupole_coupling_size_MHz": 7.26, "highest_NQR_line_MHz": 3.85}, "S3": {"Vzz_1e21_V_per_m2": 5.08, "asymmetry": 0.85, "Vzz_axis": "at 77° to its shortest bond (to Cr)", "isotope": "33S", "quadrupole_coupling_size_MHz": 8.52, "highest_NQR_line_MHz": 4.74}, "S4": {"Vzz_1e21_V_per_m2": 4.94, "asymmetry": 0.88, "Vzz_axis": "at 76° to its shortest bond (to Cr)", "isotope": "33S", "quadrupole_coupling_size_MHz": 8.29, "highest_NQR_line_MHz": 4.65}}}, "structure": {"cell": {"a": 6.187, "b": 3.676, "c": 8.484, "beta": 104.72}, "sites": [["Cs", "1a", 0, 0, 0], ["Cr", "1a", 0.1292, 0, 0.5045], ["Sn", "1b", 0.6297, 0.5, 0.5033], ["S", "1a", 0.5097, 0, 0.6763], ["S", "1a", 0.7479, 0, 0.331], ["S", "1b", 0.0345, 0.5, 0.6648], ["S", "1b", 0.226, 0.5, 0.344]], "relaxed_in": "r²SCAN+rVV10", "starting_structure": "a calculated one, made by putting other elements into a structure from the Materials Project or the Crystallography Open Database and relaxing it with the learned potential PET-OMat"}, "ground_state": {"method": "r²SCAN+rVV10", "program": "dft", "energy_above_hull_meV_per_atom": 0, "magnetic_order": "antiferromagnetic"}, "notes_on_the_results": {"notes": ["By Löwdin's projections, S1's p orbital along the axis of Vzz holds 1.65 electrons, and the two across it 1.51 each on average; S3's p orbital along the axis of Vzz holds 1.47 electrons, and the two across it 1.61 each on average; S4's p orbital along the axis of Vzz holds 1.46 electrons, and the two across it 1.61 each on average. These counts move charge from anions to cations, so they compare only between sites with like neighbours, and to about 0.03 electron. In our tests an imbalance of under 0.2 electron followed the gradient poorly.", "Where the asymmetry is near 1, Vzz's sign and axis say little."]}, "run_times": {"this_property": ["r²SCAN+rVV10 single point with electric field gradients (14 atoms, 108 k-points, spin-polarised): 61 s on 16 vCPUs (Intel Xeon).", "r²SCAN+rVV10 single point (14 atoms, 108 k-points, spin-polarised): 90 s on 16 vCPUs (Intel Xeon).", "Together these used 40 vCPU-minutes."]}}